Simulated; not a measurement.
{"material": "amorphous SiO₂/largely crystalline HfO₂ with an oxide layer of 75% Ca and 25% In", "family": "dipole layers between amorphous silica and largely crystalline hafnia", "design": {"dopant": "In", "codopant": "Ca", "share": 75}, "added_cations_1e14_per_cm2": {"Ca": 5.44, "In": 1.81}, "method": "Learned potentials made this structure. NEP89 quenched the two films, and PET-MAD relaxed them, and then, with every mass set to 25 u, melted the middle of the stack at 5000 K, held it at 3200 K for 4.5 ps, cooled it to 1400 K in 9 ps and then to 100 K, and relaxed it. r²SCAN at 500 eV (PAW, Γ point, dipole correction) then relaxed it for up to 12 steps, towards 0.12 eV/Å. Atoms tagged 0 stayed where the potentials put them, and those tagged 2 moved as one body. The undoped stacks' and crystalline oxides' values were calculated beforehand in the DFT code, with the same PAW files. A threshold shift is the vacuum step of a blank, which is the same stack with a layer of HfO₂, less this stack's.", "check_against_measurements": "This method missed its check: for six elements, differences between mean shifts were 0.32 V off, where 0.25 was allowed and predicting no change gives 0.44. That supports a large change's direction, and not its size. The other quantities are unchecked. No measured shift was compared for Ca. No measured shift was compared for In.", "limits": "There is no silicon channel, gate metal or fixed charge, and the layer was put at the interface by hand. The potentials have no explicit long-range electrostatics. PET-MAD's energies favour large dipoles more than r²SCAN's do, so it probably exaggerates differences between layers. The slab's free faces can set its gap. The melt's height is fixed by an assumed volume for each oxide, which the added thickness mostly repeats.", "note": "This is one small glass. Its step scatters from glass to glass by 0.6 to 1.2 V, depending on the layer, so only the mean of many is a prediction. A state's shares are as the DFT code divides it among the atoms, and another division would give other shares.", "zero_of_the_shifts": "The blank only adds HfO₂ to HfO₂, which should shift nothing, yet its vacuum step lies 0.26 ± 0.05 V from that of the stack with no layer, for an unknown cause. So the zero of these shifts is unsure by about that much, and those from the blank were mostly more negative than the measured ones.", "threshold_shift_of_all_cells_V": {"mean": -0.703, "standard_error": 0.071, "cells": 127, "mean_from_the_stack_with_no_layer": -0.442}, "r2SCAN": {"vacuum_step_hafnia_less_silica_eV": -0.704, "slab_gap_eV": 3.66, "highest_filled_state_shares": {"O": 0.95, "Si": 0.0, "Hf": 0.04, "Ca": 0.0, "In": 0.0}, "lowest_empty_state_shares": {"O": 0.59, "Si": 0.06, "Hf": 0.06, "Ca": 0.1, "In": 0.18}, "threshold_shift_V": -0.648, "largest_force_left_eV_per_angstrom": 0.1, "dopants": {"Ca": {"effective_coordination_number": 4.49, "oxygen_bond_angstrom": 2.327, "share_of_its_oxygens_on_Si": 0.38, "share_of_its_oxygens_on_Hf": 0.73}, "In": {"effective_coordination_number": 4.39, "oxygen_bond_angstrom": 2.114, "share_of_its_oxygens_on_Si": 0.4, "share_of_its_oxygens_on_Hf": 0.6}}, "Si_O_Si_bridges": 44, "oxygens_on_one_Si": 9, "O_O_bonds": 0}, "structure_from_the_learned_potentials": {"cell_angstrom": [10.5, 10.5, 29.0], "elements": "O O O O Si O O Si O Si O Si O O O O O Si Si O O Si Si Si O Si O O O Si O O O Si Si O O O Si O Si O O Si O Si O O Si O O O O O Si O O O O O O Si O Si Si O O O Si O O Si O O Hf O O O O O Hf O Hf Hf O O O Hf Hf O Hf Hf O O Hf Hf O O O O O O O O O Hf O O Hf Hf O O O O O O O Hf O O O Hf Hf Hf O Hf Hf O O O Hf O O O Hf O O O Hf O Hf O Hf O Ca O Ca Ca Ca Ca O O O Ca In O O O O In O", "tags": "11101010110011101010101001111111010100000111000000000001100111001111000111221212221211212222211111112212122121221211212111211122221221122111212211111111111111111", "positions_angstrom": [[10.138, 4.383, 11.25], [8.006, 8.277, 9.945], [9.43, 1.928, 12.255], [5.884, 2.443, 5.71], [0.217, 2.815, 11.531], [0.564, 1.267, 5.624], [6.913, 0.888, 12.244], [8.22, 1.629, 8.51], [5.374, 3.83, 11.141], [2.957, 5.809, 10.622], [4.979, 0.571, 7.475], [3.121, 4.092, 7.892], [9.01, 9.916, 11.586], [0.23, 8.738, 10.004], [9.519, 7.018, 11.641], [8.508, 2.124, 5.47], [1.095, 10.096, 14.984], [9.2, 8.319, 6.087], [1.511, 8.065, 9.226], [8.0, 7.351, 5.481], [5.522, 0.835, 10.062], [5.835, 0.018, 8.728], [9.361, 8.506, 10.844], [1.862, 1.843, 8.987], [3.276, 1.653, 5.841], [4.276, 7.96, 9.204], [8.312, 1.746, 10.103], [3.402, 4.93, 9.227], [8.787, 5.893, 9.433], [8.992, 5.52, 10.99], [7.647, 5.018, 11.722], [1.661, 6.554, 9.795], [7.012, 6.582, 7.758], [6.168, 4.627, 12.335], [3.934, 6.487, 6.379], [2.932, 8.824, 9.567], [9.583, 1.3, 7.706], [5.411, 6.386, 5.685], [4.66, 1.943, 6.659], [0.157, 7.94, 5.438], [6.974, 6.236, 6.156], [4.037, 0.368, 19.055], [3.185, 2.119, 9.955], [8.382, 0.936, 11.514], [1.915, 0.639, 7.895], [9.534, 1.0, 6.103], [1.792, 3.168, 8.024], [2.84, 7.321, 5.52], [8.152, 7.243, 8.718], [7.395, 0.229, 8.322], [2.162, 9.77, 5.634], [4.149, 7.168, 7.821], [7.429, 4.682, 5.838], [3.195, 5.057, 6.604], [1.643, 8.293, 6.017], [4.341, 1.772, 12.181], [4.404, 6.89, 10.449], [9.048, 9.944, 5.836], [7.467, 2.858, 7.752], [5.564, 5.97, 13.049], [2.604, 6.686, 12.127], [5.369, 0.619, 11.634], [4.41, 3.12, 7.748], [1.981, 0.748, 6.25], [3.891, 3.045, 11.14], [0.648, 2.025, 10.132], [5.527, 8.965, 9.042], [2.939, 4.331, 11.5], [7.337, 3.072, 6.144], [9.196, 7.953, 7.69], [1.437, 8.235, 7.614], [0.536, 8.576, 15.309], [7.617, 3.306, 19.904], [0.517, 5.747, 19.594], [2.238, 0.544, 23.134], [0.485, 6.943, 23.559], [2.258, 6.342, 17.678], [2.241, 9.791, 21.55], [6.442, 1.235, 18.44], [5.739, 9.798, 21.547], [9.237, 0.545, 23.132], [5.738, 7.271, 21.748], [9.124, 4.866, 19.475], [5.738, 0.548, 23.131], [1.816, 7.531, 15.194], [6.222, 3.693, 13.692], [5.738, 2.021, 21.741], [5.263, 10.384, 17.632], [7.489, 8.385, 22.03], [7.489, 4.502, 23.504], [5.738, 5.797, 23.136], [0.49, 3.13, 22.032], [3.989, 4.502, 23.507], [9.473, 3.83, 17.775], [5.958, 4.801, 15.323], [0.57, 7.287, 18.247], [7.135, 5.734, 19.266], [4.029, 3.416, 19.922], [4.472, 8.347, 14.702], [0.775, 8.539, 19.763], [0.488, 4.5, 23.504], [9.239, 7.266, 21.738], [9.272, 1.136, 17.978], [7.491, 6.945, 23.558], [4.089, 0.662, 16.142], [7.489, 3.135, 22.03], [2.238, 7.263, 21.744], [5.406, 8.229, 17.524], [3.987, 8.383, 22.034], [0.385, 2.332, 18.232], [7.488, 9.752, 23.506], [0.487, 9.75, 23.501], [6.868, 10.398, 16.091], [2.238, 2.013, 21.743], [4.528, 5.687, 19.001], [2.715, 9.035, 17.415], [3.986, 6.943, 23.562], [5.831, 4.035, 19.167], [9.239, 2.016, 21.743], [1.175, 2.819, 12.782], [7.284, 8.58, 19.83], [2.549, 9.693, 19.473], [3.988, 3.134, 22.032], [3.609, 7.495, 16.296], [7.499, 6.01, 15.521], [2.604, 4.928, 19.42], [2.238, 5.794, 23.136], [5.738, 4.549, 21.549], [3.987, 1.693, 23.558], [3.989, 9.752, 23.508], [2.141, 0.39, 16.502], [7.487, 1.695, 23.556], [9.236, 9.794, 21.548], [8.459, 3.098, 15.438], [5.788, 7.361, 19.365], [9.239, 4.543, 21.546], [0.488, 1.692, 23.562], [0.233, 4.884, 15.042], [9.123, 4.906, 16.11], [3.975, 8.262, 19.945], [9.238, 5.796, 23.13], [9.329, 6.373, 17.651], [0.489, 8.38, 22.03], [2.24, 4.542, 21.551], [8.17, 8.217, 16.215], [0.181, 3.175, 19.984], [5.371, 10.457, 14.417], [2.194, 4.388, 16.062], [10.361, 2.144, 14.404], [0.7, 6.345, 13.315], [9.835, 7.99, 14.431], [4.963, 9.681, 12.238], [1.213, 2.146, 16.199], [8.127, 0.403, 19.79], [4.352, 7.63, 12.691], [2.047, 3.658, 18.096], [1.449, 0.607, 18.409], [6.132, 3.78, 17.087], [10.432, 8.673, 16.832], [7.655, 1.841, 16.866], [4.171, 5.6, 15.718]]}, "structure_after_r2SCAN": {"cell_angstrom": [10.5, 10.5, 29.0], "elements": "O O O O Si O O Si O Si O Si O O O O O Si Si O O Si Si Si O Si O O O Si O O O Si Si O O O Si O Si O O Si O Si O O Si O O O O O Si O O O O O O Si O Si Si O O O Si O O Si O O Hf O O O O O Hf O Hf Hf O O O Hf Hf O Hf Hf O O Hf Hf O O O O O O O O O Hf O O Hf Hf O O O O O O O Hf O O O Hf Hf Hf O Hf Hf O O O Hf O O O Hf O O O Hf O Hf O Hf O Ca O Ca Ca Ca Ca O O O Ca In O O O O In O", "tags": "11101010110011101010101001111111010100000111000000000001100111001111000111221212221211212222211111112212122121221211212111211122221221122111212211111111111111111", "positions_angstrom": [[10.269, 4.362, 11.195], [8.005, 8.248, 9.966], [9.528, 1.885, 12.237], [5.884, 2.443, 5.71], [0.277, 2.774, 11.48], [0.564, 1.267, 5.624], [6.96, 0.884, 12.224], [8.22, 1.629, 8.51], [5.443, 3.741, 11.035], [3.063, 5.826, 10.607], [4.979, 0.571, 7.475], [3.121, 4.092, 7.892], [9.023, 9.891, 11.588], [0.248, 8.722, 9.998], [9.542, 6.98, 11.612], [8.508, 2.124, 5.47], [1.78, 10.115, 14.84], [9.2, 8.319, 6.087], [1.542, 8.059, 9.227], [8.0, 7.351, 5.481], [5.527, 0.843, 10.056], [5.835, 0.018, 8.728], [9.38, 8.48, 10.838], [1.862, 1.843, 8.987], [3.276, 1.653, 5.841], [4.309, 7.969, 9.187], [8.331, 1.749, 10.101], [3.416, 4.922, 9.22], [8.902, 5.914, 9.359], [9.103, 5.48, 10.9], [7.763, 4.878, 11.518], [1.713, 6.561, 9.828], [7.012, 6.582, 7.758], [6.312, 4.523, 12.183], [3.934, 6.487, 6.379], [2.962, 8.822, 9.561], [9.583, 1.3, 7.706], [5.411, 6.386, 5.685], [4.66, 1.943, 6.659], [0.157, 7.94, 5.438], [6.974, 6.236, 6.156], [4.717, 0.35, 18.7], [3.173, 2.132, 9.953], [8.438, 0.939, 11.504], [1.915, 0.639, 7.895], [9.534, 1.0, 6.103], [1.792, 3.168, 8.024], [2.84, 7.321, 5.52], [8.152, 7.243, 8.718], [7.395, 0.229, 8.322], [2.162, 9.77, 5.634], [4.149, 7.168, 7.821], [7.429, 4.682, 5.838], [3.195, 5.057, 6.604], [1.643, 8.293, 6.017], [4.347, 1.788, 12.167], [4.509, 6.87, 10.376], [9.048, 9.944, 5.836], [7.467, 2.858, 7.752], [5.771, 5.89, 12.864], [2.796, 6.729, 12.074], [5.377, 0.642, 11.635], [4.41, 3.12, 7.748], [1.981, 0.748, 6.25], [3.926, 3.038, 11.12], [0.621, 1.977, 10.066], [5.558, 8.963, 9.013], [3.062, 4.374, 11.519], [7.337, 3.072, 6.144], [9.196, 7.953, 7.69], [1.437, 8.235, 7.614], [1.186, 8.602, 15.122], [8.315, 3.297, 19.615], [1.176, 5.722, 19.344], [2.946, 0.532, 22.837], [1.193, 6.93, 23.262], [2.913, 6.358, 17.498], [2.949, 9.778, 21.253], [7.222, 1.155, 18.214], [6.447, 9.786, 21.25], [9.945, 0.533, 22.835], [6.446, 7.259, 21.45], [9.784, 4.844, 19.183], [6.446, 0.536, 22.834], [2.421, 7.522, 15.015], [6.499, 3.607, 13.538], [6.446, 2.009, 21.444], [6.055, 10.304, 17.427], [8.197, 8.372, 21.733], [8.197, 4.49, 23.207], [6.446, 5.785, 22.838], [1.198, 3.118, 21.735], [4.697, 4.489, 23.21], [10.117, 3.758, 17.513], [6.49, 4.761, 15.149], [1.199, 7.25, 18.008], [7.812, 5.724, 19.016], [4.7, 3.391, 19.617], [5.096, 8.219, 14.545], [1.445, 8.541, 19.49], [1.196, 4.488, 23.207], [9.947, 7.254, 21.441], [10.052, 1.083, 17.598], [8.199, 6.932, 23.26], [4.924, 0.54, 15.878], [8.197, 3.122, 21.733], [2.946, 7.251, 21.447], [6.05, 8.146, 17.259], [4.695, 8.37, 21.737], [1.117, 2.341, 17.905], [8.196, 9.74, 23.208], [1.195, 9.738, 23.204], [7.671, 10.248, 15.901], [2.946, 2.001, 21.446], [5.198, 5.679, 18.739], [3.308, 9.017, 17.164], [4.694, 6.931, 23.265], [6.507, 4.036, 18.944], [9.947, 2.004, 21.446], [1.367, 2.68, 12.609], [7.972, 8.585, 19.471], [3.225, 9.686, 19.193], [4.696, 3.122, 21.735], [4.234, 7.442, 16.169], [8.076, 5.938, 15.242], [3.26, 4.893, 19.113], [2.946, 5.782, 22.839], [6.446, 4.537, 21.252], [4.696, 1.681, 23.261], [4.698, 9.74, 23.21], [2.964, 0.417, 16.268], [8.195, 1.683, 23.259], [9.944, 9.782, 21.25], [9.138, 2.973, 15.143], [6.472, 7.327, 19.117], [9.947, 4.531, 21.249], [1.196, 1.679, 23.265], [0.756, 5.03, 14.848], [9.67, 4.805, 15.865], [4.673, 8.277, 19.652], [9.946, 5.784, 22.833], [9.944, 6.299, 17.418], [1.197, 8.368, 21.732], [2.948, 4.53, 21.254], [8.829, 8.124, 16.041], [0.948, 3.132, 19.68], [6.194, 10.155, 14.227], [2.746, 4.37, 15.622], [10.926, 1.632, 14.265], [0.897, 6.409, 13.105], [10.451, 8.185, 14.175], [5.047, 9.677, 12.189], [1.963, 2.122, 15.869], [8.974, 0.315, 19.444], [4.573, 7.582, 12.628], [2.725, 3.697, 17.713], [2.197, 0.65, 18.138], [6.841, 3.743, 16.863], [11.022, 8.625, 16.62], [8.362, 1.786, 16.623], [4.745, 5.53, 15.603]]}, "run_times": ["melt and quench of 2 cells with the learned potential PET-MAD, 64 runs (161 atoms): 2,178 to 7,550 s each on 4 vCPUs (AMD EPYC, Intel Xeon).", "r²SCAN relaxation, 127 runs (161 atoms): 115 to 838 s each on 16 vCPUs (AMD EPYC, Intel Xeon).", "HSE06 single point, 4 runs (161 atoms): 594 to 730 s each on 16 vCPUs (AMD EPYC)."]}